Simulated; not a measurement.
{"formula": "LiPdCd", "space_group": "P3m1", "property": "plasma frequency and Fermi velocity", "method": {"name": "r²SCAN", "program": "The DFT code and BoltzTraP2 26.3.1", "known_error": "In our tests on 28 metals, its plasma frequencies missed the measured ones by 13% in the median and were mostly too high, most of all in the magnets Fe and FeSn, at 1.7 and 2.6 times the measured."}, "notes": ["BoltzTraP2 interpolated the bands from 449 irreducible k-points. The sums over the Fermi surface are at 300 K, without spin–orbit coupling. The plasma frequency is Drude's, unscreened. All electrons are taken to have one mean free path λ, which isn't calculated. Correlations that make electrons heavier are left out."], "structure": {"cell": {"a": 4.371, "c": 2.87}, "sites": [["Li", "1a", 0, 0, 0], ["Pd", "1b", "1/3", "2/3", 0.146], ["Cd", "1c", "2/3", "1/3", 0.5988]], "relaxed_in": "r²SCAN", "starting_structure": "a calculated one from the Alexandria database"}, "values": {"plasma_frequency_eV": 6.35, "rms_fermi_velocity_1e5_m_per_s": 9.54, "resistivity_times_mean_free_path_1e-16_ohm_m2": 12.2, "lowest_plasma_frequency_eV": 6.09, "highest_plasma_frequency_eV": 6.47, "resistivity_times_mean_free_path_along_best_axis_1e-16_ohm_m2": 11.6, "resistivity_times_mean_free_path_along_worst_axis_1e-16_ohm_m2": 12.4}, "ground_state": {"method": "r²SCAN", "program": "dft", "energy_above_hull_meV_per_atom": 6, "magnetic_order": "none"}, "notes_on_the_results": {"notes": ["The plasma frequency is 6.47 eV in the ab plane and 6.09 along c, with a root mean square of 6.35. On their own k-mesh, these sums have 0.27 states per eV and atom at the Fermi level.", "The resistivity times λ is 12.4 × 10⁻¹⁶ Ω m² in the ab plane and 11.6 along c, with a harmonic mean of 12.2."]}, "run_times": {"this_property": ["r²SCAN single point with band energies, 3 runs (3 atoms, 1,125 k-points): from 14 s (bands at 186 k-points) to 25 s (bands at 449 k-points) on 4 vCPUs (Intel Xeon), summing to 60 s.", "BoltzTraP2, band interpolation and Boltzmann transport, 2 runs (3 atoms, 3 bands): 9 s (186 irreducible k-points) and 9 s (449 irreducible k-points) on 4 vCPUs (Intel Xeon).", "Together these used 5.2 vCPU-minutes."]}}